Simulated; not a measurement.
{"formula": "Sc5Co2Sn", "space_group": "I4/mcm", "property": "relaxed structure and formation energy", "method": {"name": "r²SCAN", "program": "dft", "known_error": "On magnetic metals in our tests, it missed measured formation enthalpies by 0.08 eV per atom and volumes by 2% on average. Its competing phases and elements may have used any of our builds. Put on one zero, their energies agreed within 0.13 meV per atom in nine of ten, but about one magnetic run in fifty ended in another state."}, "notes": ["The values with spin–orbit coupling rest on a further run, with no atom moved and the spins started along c. All the others leave it out.", "The hull is built from a list of measured and predicted phases of these elements, in the same method. Most of those were relaxed by a learned potential and then loosely by DFT, which in a few left the potential's cell as it was.", "In our tests the cohesive energies of 22 transition metals missed by 0.4 eV per atom on average, and a compound carries its elements' errors in proportion.", "The states at the Fermi level are averaged over about 0.1 eV.", "A label such as Sc1 counts that element's sites, in the structure's order.", "The formation energy is relative to hcp Sc (ferromagnetic in r²SCAN, unlike the real metal; the moments lower that metal by about 40 meV per Sc atom), ferromagnetic fcc Co (lower in r²SCAN than its usual form) and grey Sn.", "Our list of phases has no other structure of this formula, so none was compared.", "r²SCAN puts the magnetic metals Cr, Fe and Co too low in energy beside many of their compounds, so one that has been made can seem unstable, most of all where that element is among its competing phases. In our tests, the formation energies of CoSb, Co₂P, Zr₂Co, HfCo₂, FeGe, FeSi and Cr₃Si lay about 0.1 to 0.2 eV per atom above measured ones, but those of Pt's alloys with Cr or Fe (CrPt₃, FePt, FePt₃ and Fe₃Pt) lay about as far below. r²SCAN puts grey tin, the reference for Sn, about 0.1 eV per atom too far below white tin, the metal (against the real difference in Mehl et al., arXiv:2010.07168). So a metal's formation energy can be about 0.1 eV too high for each Sn atom, as our fit to measured intermetallics also finds, with a wide scatter. That changes its energy above the hull only where elemental Sn is a competing phase.", "r²SCAN can give a metal moments that are too large, or that the real one lacks, and can choose the wrong order."], "caution": "Some of these results are doubtful; see the notes after them.", "values": {"formation_energy_eV_per_atom": -0.334, "energy_above_hull_meV_per_atom": 70, "cohesive_energy_eV_per_atom": 4.44, "band_gap_eV": 0.0, "states_at_fermi_level_per_eV_per_atom": 0.63, "unenhanced_sommerfeld_coefficient_mJ_per_K2_per_mol_of_atoms": 1.48, "density_g_per_cm3": 4.68, "volume_Å3_per_atom": 20.47, "magnetic_order": "antiferromagnetic", "kind_of_order_is_decided_in_this_method": true, "net_moment_μB_per_formula_unit": 0.0, "formation_energy_with_spin_orbit_eV_per_atom": -0.335, "band_gap_with_spin_orbit_eV": 0.0, "states_at_fermi_level_with_spin_orbit_per_eV_per_atom": 0.63, "dimensions_of_bonding": 3, "is_polar": false, "nearest_neighbours_Å": {"Co–Co": 2.21, "Sc–Co": 2.73, "Sc–Sn": 3.02}, "neighbours": {"Sc1": "4 Co at 2.76 Å, 8 Sc at 3.13 Å and 2 Sn at 3.48 Å", "Sc2": "3 Co (2 at 2.73 and 1 at 2.76 Å), 2 Sn at 3.02 Å and 9 Sc at 3.13 to 3.68 Å", "Co": "1 Co at 2.21 Å and 8 Sc (4 at 2.73 and 4 at 2.76 Å)", "Sn": "10 Sc (8 at 3.02 and 2 at 3.48 Å)"}, "lowest_mixture_of_other_formulas": [{"formula": "Sc12Co5Sn", "space_group": "Immm", "share_of_atoms": 0.562, "formation_energy_eV_per_atom": -0.285, "structure_is_from": "Alexandria"}, {"formula": "Sc5Sn3", "space_group": "P6_3/mcm", "share_of_atoms": 0.25, "formation_energy_eV_per_atom": -0.753, "structure_is_from": "the Materials Project"}, {"formula": "ScCo", "space_group": "Pm-3m", "share_of_atoms": 0.188, "formation_energy_eV_per_atom": -0.295, "structure_is_from": "the Materials Project"}], "energy_above_that_mixture_meV_per_atom": 70}, "structure": {"cell": {"a": 6.856, "c": 13.936}, "sites": [["Sc", "4c", 0, 0, 0], ["Sc", "16l", 0.1742, 0.6742, 0.132], ["Co", "8h", 0.386, 0.886, 0], ["Sn", "4a", 0, 0, 0.25]], "relaxed_in": "r²SCAN", "before_relaxation": {"source": "a calculated one from the Alexandria database", "space_group": "I4/mcm", "cell": {"a": 7.109, "c": 12.653}, "sites": [["Sc", "4c", 0, 0, 0], ["Sc", "16l", 0.1596, 0.6596, 0.1322], ["Co", "8h", 0.3668, 0.8668, 0], ["Sn", "4a", 0, 0, 0.25]]}}, "notes_on_the_results": {"notes": ["DFT reaches this structure both by itself and after a learned potential has taken the relaxation's first steps. No distortion of lower symmetry was looked for, except any that an order of spins or orbitals brings, so the crystal may be unstable against one.", "In its magnetic order, a distortion strains the crystal by up to 0.3%, which is averaged out in the structure that is given."]}, "run_times": {"relaxation_and_ground_state": ["The learned potential PET-OMat, first guess at the structure, which DFT may not use (16 atoms): 7 s on 4 vCPUs (Intel Xeon).", "r²SCAN single point, 5 runs (16 atoms): from 17 s (147 k-points, light settings) to 74 s (128 k-points, spin-polarised, light settings) on 4 vCPUs (Intel Xeon), summing to 3.9 min.", "r²SCAN single point, 14 runs (spin-polarised): from 10 s (16 atoms, 147 k-points, light settings) to 3.5 min (32 atoms, 144 k-points) on 16 vCPUs, summing to 9.7 min.", "r²SCAN relaxation, 5 runs (spin-polarised): from 11 s (16 atoms, 75 k-points, 2 steps) to 2.6 min (32 atoms, 144 k-points, 5 steps) on 16 vCPUs (AMD EPYC), summing to 5.4 min.", "r²SCAN single point, 3 runs (spin-polarised, light settings): from 1.7 min to 3.9 min (both of those: 32 atoms, 64 k-points) on 16 vCPUs (AMD EPYC), summing to 8.4 min.", "r²SCAN single point with band energies (32 atoms, 144 k-points, bands at 91 k-points, spin-polarised): 3.8 min on 16 vCPUs (Intel Xeon).", "r²SCAN single point with density of states (32 atoms, 45 k-points, 360-point k-mesh for the density of states, spin-polarised): 60 s on 16 vCPUs (AMD EPYC).", "r²SCAN+SOC single point with density of states (32 atoms, 45 k-points, 360-point k-mesh for the density of states): 8.6 min on 16 vCPUs (Intel Xeon).", "Together these used 10 vCPU-hours."]}}